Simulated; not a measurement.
{"formula": "ZrNbNiP", "space_group": "P2_1/m", "property": "orbital make-up of the electronic states", "method": {"name": "r²SCAN, with Löwdin's projections of the states", "program": "our DFT code", "known_error": "In our tests on 61 crystals, our DFT code and VASP agreed within 0.05 eV on a centre and 1 point on a share nine times in ten, but another choice of orbitals often changes a share by 10 to 60% of itself, and typically moves a centre by 0.1 eV, or by 0.3 for an early metal's d and 0.7 for a metal's p."}, "notes": ["Our DFT code projects the states on free atoms' orbitals, made orthogonal by Löwdin's method, and our own script averages over energy, so counts and shares are approximate.", "A shell's centre is the mean energy of the middle 80% of its filled states, over all its element's atoms, and its marks are the means around their 10% and 90% points. Its count includes its share of the bonds, so a formally empty shell has one too.", "Energies are from the Fermi level, and states are counted down to −12 eV, or −17 for Zr 4d, Nb 4d and P 3p. A shell may have gaps between its marks, so its centre is a mean and needn't be a level. Weight in a distant band can pull a mark far out, and the centre too.", "Densities of states are of both spins, and are converged to about 5%, except beside narrow peaks and in dips. Those at the Fermi level are averaged over about 0.1 eV, so beside a steep edge they take in its tail.", "The rest of the states lies in shells that aren't named, such as most elements' outer s, or in no orbital, as between the atoms. Most metals' empty p shells aren't projected on, so their neighbours' counts and shares take in part of that weight."], "structure": {"cell": {"a": 5.147, "b": 3.567, "c": 7.217, "beta": 110.41}, "sites": [["Zr", "2e", 0.2031, 0.25, 0.4197], ["Nb", "2e", 0.2006, 0.25, 0.9269], ["Ni", "2e", 0.6399, 0.25, 0.7987], ["P", "2e", 0.6408, 0.25, 0.277]], "relaxed_in": "r²SCAN", "starting_structure": "a calculated one from the Open Quantum Materials Database"}, "values": {"filled_shells": {"Zr 4d": {"electrons_per_atom": 3.2, "centre_eV": -2.24, "lower_mark_eV": -6.3, "upper_mark_eV": -0.4}, "Nb 4d": {"electrons_per_atom": 4.3, "centre_eV": -2.3, "lower_mark_eV": -5.6, "upper_mark_eV": -0.4}, "Ni 3d": {"electrons_per_atom": 8.7, "centre_eV": -2.48, "lower_mark_eV": -4.1, "upper_mark_eV": -1.0}, "P 3p": {"electrons_per_atom": 3.7, "centre_eV": -4.6, "lower_mark_eV": -6.3, "upper_mark_eV": -1.5}}, "states_at_the_fermi_level_per_eV_per_atom": 0.78, "mean_states_per_eV_per_atom_in_ranges_from_the_fermi_level": {"−1.5 to 0 eV": 0.85, "−0.3 to 0 eV": 0.84, "0 to 0.3 eV": 0.61, "0 to 1.5 eV": 0.46}, "shares_at_the_fermi_level_percent": {"Nb 4d": 38, "Zr 4d": 26, "Ni 3d": 25, "P 3p": 3, "the rest": 7}, "states_at_the_fermi_level_per_eV_per_atom_of_its_element": {"Zr 4d": 0.82, "Nb 4d": 1.19, "Ni 3d": 0.77, "P 3p": 0.1}}, "ground_state": {"method": "r²SCAN", "program": "our DFT code", "energy_above_hull_meV_per_atom": 54, "magnetic_order": "none"}, "notes_on_the_results": {"notes": ["Within 1.5 eV of the Fermi level the density of states, per eV and atom and averaged over about 0.1 eV, is highest (1.07) at −1.00 eV. Within 1.5 eV of the Fermi level it is lowest (0.35) at +1.05 eV."]}, "run_times": {"this_property": ["Our DFT code, r²SCAN single point with density of states (8 atoms, 480 k-points, 2,520-point k-mesh for the density of states): 32 s on 16 vCPUs (AMD EPYC)."]}}